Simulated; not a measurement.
{"formula": "In4AsP3", "space_group": "Amm2", "property": "point defect", "of": {"defect": "interstitial H"}, "method": {"name": "HSE06 supercell at one k-point, with the atoms held where r²SCAN+rVV10 left them after a search in PBEsol, and corrected for its size", "program": "VASP 6.6.1, with our DFT code for the band gap and the permittivities, and pydefect 0.10.1 for the correction", "known_error": "Hydrogen's levels were 0.09 eV from measured ones on average in eight semiconductors."}, "notes": ["Charges from +3 to −1 were calculated, in a supercell of 48 atoms whose images lie 11.1 Å apart. There, at one mean-value k-point, away from Γ, VASP relaxed 21 defect structures with PBEsol, and then, with r²SCAN+rVV10, the best at each charge that the defect held. A relaxation stops, often at its first step in the second functional, once it is predicted to gain under 4 meV more in the first or 8 meV in the second, and that gain is counted. One that runs out of steps may have up to 50 meV left. The size correction (after Kumagai and Oba) uses a static permittivity of 13.1 to 13.2 by axis.", "Only its likeliest places were calculated, so a lower one may have been missed. Only the nearest neighbours are listed, so longer bonds may be left out.", "A shallow level's depth isn't the hybrid's own, since the model takes its mass and permittivity from the study in r²SCAN."], "caution": "The crystal's structure or ground state is in some doubt; see the notes after the results.", "structure": {"cell": {"a": 4.195, "b": 8.392, "c": 11.87}, "sites": [["In", "2a", 0, 0, 0], ["In", "2a", 0, 0, 0.4955], ["In", "4e", 0.5, 0.2456, 0.2438], ["As", "2b", 0.5, 0, 0.8704], ["P", "2b", 0.5, 0, 0.371], ["P", "4d", 0, 0.2493, 0.6208]], "relaxed_in": "r²SCAN+rVV10", "starting_structure": "a calculated one from the Materials Project"}, "values": {"host_band_gap_eV": 1.1, "stable_charges": [1, 0], "transition_levels": [{"charges": "+1/0", "above_valence_band_eV": 1.1, "below_conduction_band_eV": 0.0, "kind": "shallow donor"}]}, "ground_state": {"method": "r²SCAN+rVV10", "program": "our DFT code", "energy_above_hull_meV_per_atom": 4, "magnetic_order": "none"}, "notes_on_the_results": {"notes": ["VASP then ran HSE06 on three of the defect's structures and on the perfect cell, with the atoms held. Those are the states that were stable in r²SCAN or might become so, and the hybrid hasn't tested any other charge. The valence-band top is the perfect cell's highest level, moved by r²SCAN's step from its k-point to the true top, and the gap of 1.1 eV is HSE06's by our DFT code.", "As the Fermi level rises through the gap, the defect's charge goes from +1 to 0. (+1/0) is shallow: no deeper state of its electron was found, and a hydrogen-like model with a calculated band mass of 0.083 free-electron masses binds it by under 0.01 eV. No negative state was found to be stable in the gap (though the crossing (+1/−1) lies only 0.11 eV inside the conduction band).", "Counting from the valence-band top, the study from r²SCAN+rVV10's energies, in the same gap, has (+1/−1) at 1.08 eV.", "At a charge of +1, it has 1 P at 1.40 Å.", "The remaining notes are on the crystal's structure and ground state.", "At its size, the gap in r²SCAN+rVV10 is typically 20 to 40% too narrow, by our tests, and can be under half the real one."]}, "run_times": {"this_property": ["Our DFT code, r²SCAN single point, 2 runs (8 atoms): 9 s (54 k-points) and 14 s (225 k-points) on 4 vCPUs (AMD EPYC).", "Our DFT code, r²SCAN single point with band energies (8 atoms, 120 k-points, bands at 124 k-points): 11 s on 16 vCPUs (AMD EPYC).", "Our DFT code, r²SCAN single point with band energies, 2 runs (8 atoms, bands at 4 k-points): 7 s (96 k-points) and 10 s (120 k-points) on 4 vCPUs (AMD EPYC).", "Our DFT code, HSE06 single point with band energies (8 atoms, 105 k-points, bands at 1 k-point): 61 s on 16 vCPUs (AMD EPYC).", "Our DFT code, r²SCAN DFPT Γ-point phonons, permittivity and Born charges with their ground state (8 atoms, 225 k-points, further k-points of its own for the field's response): 78 s on 16 vCPUs (AMD EPYC).", "pydefect, finite-size charge corrections, 23 runs: 2 to 3 s each on 4 vCPUs (AMD EPYC), summing to 52 s.", "Its runs, timed or not, include those on the perfect crystal, and the semilocal search for the defect's structures."]}}